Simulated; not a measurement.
{"series": "Ru(C6H6)(chd)* → Ru(cyclo[CH2CHCHCHCHCH])(C6H6)* + H* (chd is 1,3-cyclohexadiene, C6H8) (C6H6 is benzene, C6H6), on the clean faces of conductors", "what_changes": "the face", "about": "These values are gathered from the members' own records, and the series may have further members that aren't given here. A pair of members is compared in the methods that have both. The methods disagree on it if two put it in opposite orders, each by more than any stated margin, and it's otherwise too close to tell if one is within that margin. Signs are counted likewise. A percentage is null where the mean size is within the margin. Agreement between methods doesn't show that they're right.", "quantities": [{"quantity": "the reaction's energy, in eV", "methods_and_checks": ["Plane-wave PAW DFT. rev-vdW-DF2 made the structures and vibrations, from starts that learned potentials proposed, and r²SCAN+rVV10, optB88-vdW and RPBE are single points on those structures. optB88-vdW is close kin to rev-vdW-DF2, so their agreement shows little, and RPBE has no dispersion, so it binds large fragments too weakly. A star marks what is adsorbed. Each fragment is alone in its cell on a clean face, where a film that grows is crowded and rough. Energies are electronic, with no zero-point energy unless they say so. Against 9 binding energies of H, O and small molecules on Ru, Rh and Ir, derived from measurements, the mean absolute error was 0.33 eV (29% of the mean size) in rev-vdW-DF2, 0.49 (43%) in r²SCAN+rVV10, 0.33 (29%) in optB88-vdW and 0.29 (25%) in RPBE. In rev-vdW-DF2, all of them were too strong. RPBE's error is mostly that of NH₃ and two alkanes, which it binds too weakly or not at all. In rev-vdW-DF2, 7 differences between them of over 0.2 eV (0.61 on average) were 25% off, and 100% had the right sign. So rev-vdW-DF2 missed our pass mark (0.2 eV and 25%, with differences under 50% off and 85% right in sign). Trends between faces are barely tested. No measured case had a halogen, a precursor or a large ligand, or was on Mo or a compound. In all 26 whole reactions that were checked against tabulated enthalpies (of metal halides, carbonyls and RuO₄), all four methods put the way from the gaseous precursor to the film too far uphill, by a mean 1.6 to 1.9 eV a molecule (47% to 57% of the mean size). Their spread doesn't show this error, and how it's shared among the steps is unknown."], "members": [{"member": "CsCl-type RuSi(110)", "note": "Ru(C6H6)(chd)* is taken as it lands from the gas, with no full bond from its Ru to the slab. A form with one may be much lower, and may be the one in which it lands on another face.", "rev-vdW-DF2": -0.71, "r²SCAN+rVV10": -0.67, "optB88-vdW": -0.46, "RPBE": 0.91}, {"member": "Ru(0001)", "note": "Ru(C6H6)(chd)* is taken as it lands from the gas, with no full bond from its Ru to the slab. A form with one may be much lower, and may be the one in which it lands on another face. Ru(cyclo[CH2CHCHCHCHCH])(C6H6)* has a ring that lies on the slab, and holds its Ru by only one carbon, so it's well on the way to splitting.", "rev-vdW-DF2": -2.54, "r²SCAN+rVV10": -2.85, "optB88-vdW": -2.32, "RPBE": -0.99}, {"member": "Ru(10-11)", "note": "Ru(C6H6)(chd)* is taken as it lands from the gas, with no full bond from its Ru to the slab. A form with one may be much lower, and may be the one in which it lands on another face. Ru(cyclo[CH2CHCHCHCHCH])(C6H6)* has a ring that lies on the slab, and holds its Ru by only one carbon, so it's well on the way to splitting.", "rev-vdW-DF2": -3.57, "r²SCAN+rVV10": -3.92, "optB88-vdW": -3.38, "RPBE": -2.15}, {"member": "Ru(10-15)", "note": "Ru(C6H6)(chd)* has a ring that lies on the slab, and holds its Ru by only one carbon, so it's well on the way to splitting. Ru(cyclo[CH2CHCHCHCHCH])(C6H6)* has a ring that lies on the slab, and holds its Ru by only one carbon, so it's well on the way to splitting.", "rev-vdW-DF2": -2.07, "r²SCAN+rVV10": -2.15, "optB88-vdW": -2.14, "RPBE": -2.05}, {"member": "RuAl(100)", "note": "Ru(C6H6)(chd)* is taken as it lands from the gas, with no full bond from its Ru to the slab. A form with one may be much lower, and may be the one in which it lands on another face.", "rev-vdW-DF2": -1.12, "r²SCAN+rVV10": -0.7, "optB88-vdW": -1.29, "RPBE": -0.47}, {"member": "RuAl(110)", "note": "Ru(C6H6)(chd)* is taken as it lands from the gas, with no full bond from its Ru to the slab. A form with one may be much lower, and may be the one in which it lands on another face. Ru(cyclo[CH2CHCHCHCHCH])(C6H6)* has a ring that lies on the slab, and holds its Ru by only one carbon, so it's well on the way to splitting.", "rev-vdW-DF2": -1.98, "r²SCAN+rVV10": -2.37, "optB88-vdW": -1.71, "RPBE": -0.72}], "agreement": {"margin": 0.05, "all methods but RPBE": {"on_each_member's_sign": {"agree": 6, "disagree": 0}, "on_each_pair's_order": {"agree": 13, "disagree": 1, "too_close_to_tell": 1}}, "all methods": {"on_each_member's_sign": {"agree": 5, "disagree": 1}, "on_each_pair's_order": {"agree": 12, "disagree": 2, "too_close_to_tell": 1}}, "r²SCAN+rVV10 against rev-vdW-DF2": {"on_each_member's_sign": {"agree": 6, "disagree": 0}, "on_each_pair's_order": {"agree": 13, "disagree": 1, "too_close_to_tell": 1}, "mean_difference": -0.112, "mean_absolute_difference_as_percent_of_the_mean_size": 13.3, "mean_absolute_difference_in_changes_between_members_as_percent_of_their_mean_size": 29.2}, "optB88-vdW against rev-vdW-DF2": {"on_each_member's_sign": {"agree": 6, "disagree": 0}, "on_each_pair's_order": {"agree": 15, "disagree": 0}, "mean_difference": 0.115, "mean_absolute_difference_as_percent_of_the_mean_size": 9.8, "mean_absolute_difference_in_changes_between_members_as_percent_of_their_mean_size": 17.1}, "RPBE against rev-vdW-DF2": {"on_each_member's_sign": {"agree": 5, "disagree": 1}, "on_each_pair's_order": {"agree": 14, "disagree": 1}, "mean_difference": 1.09, "mean_absolute_difference_as_percent_of_the_mean_size": 54.4, "mean_absolute_difference_in_changes_between_members_as_percent_of_their_mean_size": 58.2}}}, {"quantity": "the barrier, as the rise from the reactants to the highest of them, the top and the products, in eV", "methods_and_checks": ["Plane-wave PAW DFT. rev-vdW-DF2 made the structures and vibrations, from starts that learned potentials proposed, and r²SCAN+rVV10, optB88-vdW and RPBE are single points on those structures. optB88-vdW is close kin to rev-vdW-DF2, so their agreement shows little, and RPBE has no dispersion, so it binds large fragments too weakly. A star marks what is adsorbed. Each fragment is alone in its cell on a clean face, where a film that grows is crowded and rough. Energies are electronic, with no zero-point energy unless they say so. Against 15 barriers of small molecules on Ru, Rh, Ir and NiAl, derived from measurements (three are those of functionals that match molecular beams, one of them RPBE), the mean absolute error was 0.41 eV (46% of the mean size) in rev-vdW-DF2, 0.50 (55%) in r²SCAN+rVV10, 0.35 (39%) in optB88-vdW and 0.16 (18%) in RPBE. On average rev-vdW-DF2 put the 7 from the gas 0.56 eV (77%) too low, the 5 splittings on the surface 0.29 eV (31%) too low and the 3 recombinations 0.28 eV (22%) too high. In rev-vdW-DF2, 29 differences between them of over 0.2 eV (0.87 on average) were 58% off, and 86% had the right sign. So rev-vdW-DF2 missed our pass mark (0.2 eV and 25%, with differences under 50% off and 85% right in sign). RPBE met it. Trends between faces are barely tested. No measured case had a halogen, a precursor or a large ligand, or was on Mo or a silicide. In all 26 whole reactions that were checked against tabulated enthalpies (of metal halides, carbonyls and RuO₄), all four methods put the way from the gaseous precursor to the film too far uphill, by a mean 1.6 to 1.9 eV a molecule (47% to 57% of the mean size). Their spread doesn't show this error, and how it's shared among the steps is unknown."], "members": [{"member": "CsCl-type RuSi(110)", "note": "Ru(C6H6)(chd)* is taken as it lands from the gas, with no full bond from its Ru to the slab. A form with one may be much lower, and may be the one in which it lands on another face.", "rev-vdW-DF2": 0.58, "r²SCAN+rVV10": 0.62, "optB88-vdW": 0.59, "RPBE": 0.91}, {"member": "Ru(0001)", "note": "Ru(C6H6)(chd)* is taken as it lands from the gas, with no full bond from its Ru to the slab. A form with one may be much lower, and may be the one in which it lands on another face. Ru(cyclo[CH2CHCHCHCHCH])(C6H6)* has a ring that lies on the slab, and holds its Ru by only one carbon, so it's well on the way to splitting.", "r²SCAN+rVV10": 1.35, "optB88-vdW": 1.15, "RPBE": 0.96}, {"member": "Ru(10-11)", "note": "Ru(C6H6)(chd)* is taken as it lands from the gas, with no full bond from its Ru to the slab. A form with one may be much lower, and may be the one in which it lands on another face. Ru(cyclo[CH2CHCHCHCHCH])(C6H6)* has a ring that lies on the slab, and holds its Ru by only one carbon, so it's well on the way to splitting.", "rev-vdW-DF2": 0.82, "r²SCAN+rVV10": 0.8, "optB88-vdW": 0.89, "RPBE": 1.04}, {"member": "Ru(10-15)", "note": "The reactants are still whole on both sides of this saddle, so it only changes how they're bound. Ru(C6H6)(chd)* has a ring that lies on the slab, and holds its Ru by only one carbon, so it's well on the way to splitting. Ru(cyclo[CH2CHCHCHCHCH])(C6H6)* has a ring that lies on the slab, and holds its Ru by only one carbon, so it's well on the way to splitting.", "rev-vdW-DF2": 0.42, "r²SCAN+rVV10": 0.41, "optB88-vdW": 0.45, "RPBE": 0.61}, {"member": "RuAl(100)", "note": "Ru(C6H6)(chd)* is taken as it lands from the gas, with no full bond from its Ru to the slab. A form with one may be much lower, and may be the one in which it lands on another face. ", "rev-vdW-DF2": 0.76, "r²SCAN+rVV10": 0.98, "optB88-vdW": 0.8, "RPBE": 1.12}, {"member": "RuAl(110)", "note": "Ru(C6H6)(chd)* is taken as it lands from the gas, with no full bond from its Ru to the slab. A form with one may be much lower, and may be the one in which it lands on another face. Ru(cyclo[CH2CHCHCHCHCH])(C6H6)* has a ring that lies on the slab, and holds its Ru by only one carbon, so it's well on the way to splitting. ", "rev-vdW-DF2": 0.62, "r²SCAN+rVV10": 0.54, "optB88-vdW": 0.59, "RPBE": 0.54}]}]}